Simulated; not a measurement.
{"formula": "Hf2MnCu", "space_group": "Fm-3m", "property": "Bader charges", "method": {"name": "r²SCAN, with Bader's analysis of the density", "program": "our DFT code", "known_error": "In our tests on over 100 crystals, our DFT code's and VASP's mean charges of an element differed by 0.01 e in the median, and by about 0.3 e at most, in perchlorates, where our DFT code's match a calculation with all the electrons."}, "notes": ["A Bader charge is not an oxidation state: in a salt it's usually smaller, and in an alloy it also counts how the atoms share the space.", "Our own script averages the atoms' charges, and gives any maximum of the density on a bond between two like atoms of a non-metal or metalloid to those atoms.", "Electrons between the atoms, as in an electride, count as an atom's unless the density has a maximum there.", "The values leave out spin–orbit coupling."], "structure": {"cell": {"a": 6.356}, "sites": [["Hf", "8c", 0.25, 0.25, 0.25], ["Mn", "4a", 0, 0, 0], ["Cu", "4b", 0.5, 0.5, 0.5]], "relaxed_in": "r²SCAN", "starting_structure": "a calculated one from the Alexandria database"}, "values": {"mean_charges_e": {"Hf": 1.23, "Mn": -1.33, "Cu": -1.12}, "mean_basin_volumes_Å3": {"Hf": 14.6, "Mn": 18.4, "Cu": 16.5}}, "ground_state": {"method": "r²SCAN", "program": "our DFT code", "energy_above_hull_meV_per_atom": 128, "magnetic_order": "none"}, "run_times": {"this_property": ["Our DFT code, r²SCAN single point with Bader charges (4 atoms, 15×15×15 k-mesh): 18 s on 4 vCPUs (Intel Xeon)."]}}